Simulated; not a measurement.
{"material": "amorphous Zr₃₇Al₃₄Ta₂₉ oxide", "nominal_atomic_percent": {"Al": 11.43, "O": 66.39, "Ta": 9.75, "Zr": 12.44}, "how_its_cells_were_made": "The learned potential PET-MAD-S 1.6 cooled 6 melts of about 102 atoms (starting temperature 4100 to 4500 K) at 89 to 99 K/ps, with its pressure corrected to DFT's, to 45% of their starting temperature, and then to 300 K in a few ps. VASP, in r²SCAN+rVV10 without spin, then relaxed each glass's atoms and volume at 0 K. Springs kept the hot anions from pairing. So fast a quench leaves more disorder than a real glass has, and the composition may really crystallise or unmix.", "cells": 6, "density": {"method": "The volume that VASP's r²SCAN+rVV10 gave after the learned potential's quench.", "known_error": "It was 4% from the measured density (root mean square) in 45 oxide glasses and dense films.", "g_per_cm3": 5.74}, "thermal_conductivity": {"method": "Calculated by the harmonic theory of Allen and Feldman, in r²SCAN+rVV10 without spin, by our plane-wave PAW DFT code. That relaxed each cell's atoms again at its volume, to 0.003 eV/Å, and found its force constants by perturbation theory, at 500 eV and Γ. They were interpolated to 4×4×4 wavevectors, with the long-ranged forces of the Born charges. A mode's diffusivity sums its couplings to the others by the heat flux, and we gave that sum's delta function a Gaussian's standard deviation of 1.2 to 1.3 meV, which is four spacings of the lower half of the modes. The modes have Bose–Einstein statistics, and the structure is frozen at every temperature. Anharmonicity, the long free paths of sound waves, any electrons' heat and a film's interfaces are left out.", "known_error": "It usually reads low, and it failed its check on films. For about 55 bulk oxide glasses at room temperature, it gave a median 0.8 of the measured value, and 0.65 to 1.1 for eight in ten. About a quarter of those were measured as diffusivities, which we multiplied by our own heat capacities. For 19 oxide and nitride films the median was 0.8 too, but that range was 0.5 to 1.6, and it predicted the changes between one laboratory's films no better than assuming none. In–Zn and In–Ga–Zn oxides read 0.45 to 0.75, and no oxide of Hf or Zr could be checked. Other temperatures are nearly unchecked, and the cold values can be much lower still, as Si₃N₄'s was at 100 K.", "numerical_tests": "In tests on three to fourteen oxide cells each, other k-points, a higher cutoff or HSE06 moved the value at 300 K by under 2%. Twice the atoms moved Al₂O₃'s by 2%, and SiO₂'s by −1 ± 8%. VASP's force constants, with our own sum, agreed within 3% in two cells.", "cautions": ["Some of these results are doubtful; see the notes after them."], "at_300_k_w_per_m_k": 0.888, "its_standard_error_over_the_cells": 0.02, "by_cell_at_300_k_w_per_m_k": {"1": 0.909, "2": 0.912, "3": 0.917, "4": 0.819, "5": 0.81, "6": 0.962}, "thermal_diffusivity_at_300_k_mm2_per_s": 0.37, "by_temperature_w_per_m_k": {"100 K": 0.401, "150 K": 0.579, "200 K": 0.715, "250 K": 0.815, "300 K": 0.888, "400 K": 0.983, "500 K": 1.04, "600 K": 1.07}, "notes_on_the_results": {"cautions": ["In cells 4 and 5, some interpolated modes away from Γ are imaginary, and are left out."]}}, "minimum_thermal_conductivity": {"method": "Cahill and Pohl's formula, for comparison, with the speeds of sound from Voigt's averages of VASP's r²SCAN+rVV10 elastic constants. For those a learned potential proposed how the ions follow a strain.", "known_error": "For about 75 oxides and nitrides, the value at 300 K was a median 1.0 times the measured one, and 0.7 to 1.6 for eight in ten. Such cells' Young's moduli average about a fifth under the measured ones, so the speeds are probably a tenth low.", "longitudinal_and_transverse_speeds_km_per_s": [5.51, 2.88], "at_300_k_w_per_m_k": 1.0, "at_high_temperature_w_per_m_k": 1.2}, "thermodynamics": {"method": "Our harmonic sums over the same r²SCAN+rVV10 modes of our DFT code, at constant volume.", "known_error": "They weren't checked against measurements. They leave out anharmonicity, expansion, the glass transition and the configurational entropy.", "heat_capacity_j_per_g_k": {"100 K": 0.155, "150 K": 0.245, "200 K": 0.318, "250 K": 0.374, "300 K": 0.417, "400 K": 0.474, "500 K": 0.507, "600 K": 0.528}, "vibrational_entropy_at_300_k_j_per_k_and_mole_of_atoms": 17.5, "zero_point_energy_mev_per_atom": 76.5}, "vibrations": {"method": "Our sums over the same harmonic r²SCAN+rVV10 modes and Allen–Feldman diffusivities of our DFT code, with the cells pooled. A participation ratio is 1 where all atoms share a mode's energy equally.", "known_error": "They weren't checked against measurements. In four cells of various glasses, VASP's wavenumbers agreed within about 5 cm⁻¹ (root mean square). So small a cell describes the lowest band poorly, and overstates a localised mode's participation ratio.", "columns": ["per cent of the modes", "their mean diffusivity in mm²/s", "per cent of the conductivity at 300 K", "their mean participation ratio at Γ", "per cent of the infrared intensity at Γ, by the Born charges of every cell"], "by_wavenumber_per_cm": {"0 to 100": [6.8, 0.634, 16.2, 0.19, 0.6], "100 to 200": [15.3, 0.426, 23.5, 0.32, 4.0], "200 to 300": [16.0, 0.364, 19.6, 0.41, 12.4], "300 to 400": [14.8, 0.342, 15.2, 0.42, 18.2], "400 to 500": [13.4, 0.299, 10.4, 0.37, 16.4], "500 to 600": [10.9, 0.269, 6.4, 0.31, 16.1], "600 to 700": [8.4, 0.28, 4.2, 0.27, 15.0], "700 to 800": [6.9, 0.294, 2.9, 0.23, 9.7], "800 to 900": [5.2, 0.244, 1.4, 0.17, 4.9], "900 to 1000": [2.2, 0.124, 0.2, 0.08, 2.5], "1000 to 1100": [0.2, 0.027, 0.0, 0.04, 0.1], "1100 to 1200": [0.1, 0.021, 0.0, 0.02, 0.1]}}, "dielectric_response": {"method": "Perturbation theory in r²SCAN+rVV10 by our DFT code, on a shifted 2×2×2 mesh, with the ions' part from the harmonic modes at Γ. One soft mode can dominate that part in a cell, so these are medians over every cell.", "known_error": "These weren't themselves checked against measurements. In 356 oxide cells both constants were a median 2% above those of a method in VASP, whose static constant erred by about 25% against measured oxides. That one was 1.6 to 1.8 times too high for five of nine films with much La or Zr, and only 0.4 to 0.6 of the four highest measured constants, those of Nb₂O₅, SrTa₂O₆, LaLuO₃ and a bismuth borate.", "electronic_dielectric_constant": 4.06, "static_dielectric_constant": 17.5, "mean_born_charges_e": {"Al": 3.08, "O": -2.31, "Ta": 5.69, "Zr": 5.01}}, "run_times": ["r²SCAN+rVV10 relaxation, perturbation theory with a field and Allen–Feldman sums in our DFT code, 6 runs (98 to 104 atoms): 469 to 598 s each on 16 vCPUs (AMD EPYC)."]}